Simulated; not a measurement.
{"reaction": "Te(OH) → Te + OH", "what": "Loss of OH from hydroxotellurium as a radical, in the gas", "ligands": {"OH": "hydroxo"}, "about": "Each species is calculated as one uncharged molecule in vacuum, in its lowest form found, whatever its form in a real solid, liquid or vapour. Molecules are chosen to fill series, and some have never been made.", "series": ["Loss of OH from M(OH) as a radical, in the gas", "Loss of X from TeX as a radical, in the gas"], "method": {"program": "The DFT code, in Gaussian basis sets, with all electrons and scalar relativity (X2C).", "structures": "Shapes, conformers and spins were searched with the learned potential OrbMol-v2. The lowest few of each spin were then relaxed in PBE0-D3(BJ), which also gave the harmonic vibrations. That used x2c-TZVPPall on C and H, and the energies' basis on other atoms.", "energies": "Single points on those structures, each with a search for lower electronic states, in x2c-TZVPPall (quadruple zeta from K on) with added diffuse functions, and with no counterpoise correction. Open shells are unrestricted, and so is a singlet where that lowers it. Each species has the spin that is lowest in ωB97M-V, which is the main method. ωB97M(2) is a double hybrid.", "CCSD(T)": "On restricted Hartree–Fock orbitals, in x2c-TZVPPall, plus MP2's change on going to x2c-QZVPPall with added diffuse functions. Hf to Hg instead have cc-pwCVTZ-PP and cc-pwCVQZ-PP, with core potentials. The valence is correlated, with any shells just under it, and the rest is frozen. It isn't extrapolated to a complete basis.", "thermal_terms": "An ideal gas at 1 bar, of rigid rotors with PBE0-D3(BJ)'s unscaled harmonic vibrations. The entropy of modes under about 100 cm⁻¹ is damped by Grimme's formula. Only one conformer counts, so entropies and free energies of floppy molecules are rough. All the methods share these terms, and the spin–orbit shift.", "charges_and_bond_orders": "Intrinsic charges and spin populations come from the DFT code's own form of intrinsic atomic orbitals, and bond orders are Wiberg–Mayer indices in similar orbitals.", "spin_orbit_coupling": "Only degenerate radicals' first-order lowering is counted, from their PBE0 orbitals, or for a free atom from the DFT code's built-in PBE atom."}, "check_against_measurements": "This reaction counts as unchecked, as the check had too few cases like it. On 36 measured main-group bond enthalpies (nearly all to H, halogens or alkyls, and none of them to Ga or In), ωB97M-V is off by a mean of 10 kJ/mol (3.1%), and passes the marks that were set beforehand.", "check_of_the_search": "Of 139 random reactions that were searched again, with 2.5 times the effort and other random starts, 0 of 263 species and 2 of 32 saddles came out over 4 kJ/mol lower. The largest fall in a barrier was 41 kJ/mol (13%). The reaction enthalpies moved by a mean of 0.1 kJ/mol (0.04%). That leaves out 1 whose repeat hadn't ended.", "doubts": ["Te has a degenerate ground state, whose spin–orbit lowering (about 27 kJ/mol to first order) is treated only roughly, and may be missed in part or wholly. Every method shares that error."], "products_less_reactants": {"enthalpy_at_298_K_kJ_per_mol": {"ωB97M-V": 249.3, "PBE0-D3(BJ)": 248.4, "r²SCAN-D4": 249.5, "ωB97M(2)": 255.4, "CCSD(T)": 244.7}, "agreement": "The 5 values agree on its sign. They span 11 kJ/mol, or 4% of ωB97M-V's.", "its_parts_kJ_per_mol": {"ωB97M-V electronic energy": 282.2, "spin–orbit shift": -27.5, "PBE0-D3(BJ) zero-point energy": -10.5, "heating to 298 K": 5.1}, "PBE0-D3(BJ)_entropy_at_298_K_J_per_mol_K": 106, "ωB97M-V_Gibbs_energy_at_1_bar_kJ_per_mol": {"298 K": 218, "500 K": 196, "700 K": 173}, "D3(BJ)_dispersion's_part_of_PBE0's_value_kJ_per_mol": 2.6}, "the_broken_bond_in_PBE0-D3(BJ)": {"ligand": "OH", "distances_Å": {"Te–O": 1.952}, "bond_order": 0.99, "relaxed_force_constant_N_per_m": 350, "ligand's_intrinsic_charge_e": -0.37, "ligand's_Bader_charge_e": -0.52, "electronic_energy_to_part_the_unrelaxed_fragments_kJ_per_mol": 281, "their_relaxation_afterwards_kJ_per_mol": {"the rest": 0, "the ligand": 0}}, "ceilings_on_the_rate": {"method": "A rough ceiling, as no path was searched: the equilibrium constant, times the rate at which the two products would rejoin if every collision of hard spheres 5 Å across did so, and at most kT/h. A barrier to rejoining, a change of spin or the need to line up makes the real rate lower, perhaps by powers of ten. It's the forward rate alone, in the high-pressure limit, so a small molecule at a reactor's pressure can be far slower, and a surface far faster. The rates aren't checked against measurements, and an error of 10 kJ/mol changes one 8-fold at 300 °C. The methods share their entropies, whose error can be tenfold too, and isn't in the spread.", "200 °C": {"log10_of_the_rate_per_s": {"ωB97M-V": -11.9, "PBE0-D3(BJ)": -11.8, "r²SCAN-D4": -11.9, "ωB97M(2)": -12.6, "CCSD(T)": -11.4}, "spread_across_methods_in_powers_of_ten": 1.2, "in_ωB97M-V": {"set_by": "the products' parting", "ΔH_kJ_per_mol": 251, "log10_of_the_prefactor_of_exp(−ΔH/RT)_per_s": 15.8}}, "300 °C": {"log10_of_the_rate_per_s": {"ωB97M-V": -7.1, "PBE0-D3(BJ)": -7.1, "r²SCAN-D4": -7.1, "ωB97M(2)": -7.7, "CCSD(T)": -6.7}, "spread_across_methods_in_powers_of_ten": 1.0, "in_ωB97M-V": {"set_by": "the products' parting", "ΔH_kJ_per_mol": 251, "log10_of_the_prefactor_of_exp(−ΔH/RT)_per_s": 15.8}}, "400 °C": {"log10_of_the_rate_per_s": {"ωB97M-V": -3.8, "PBE0-D3(BJ)": -3.7, "r²SCAN-D4": -3.8, "ωB97M(2)": -4.2, "CCSD(T)": -3.4}, "spread_across_methods_in_powers_of_ten": 0.8, "in_ωB97M-V": {"set_by": "the products' parting", "ΔH_kJ_per_mol": 252, "log10_of_the_prefactor_of_exp(−ΔH/RT)_per_s": 15.8}}}, "species": [{"species": "Te(OH)", "name": "hydroxotellurium", "formula": "HOTe", "spin": "doublet", "⟨S²⟩_in_ωB97M-V": 0.753, "starts_relaxed": {"by the learned potential": 8, "by DFT, until clearly higher": 3}, "in_PBE0-D3(BJ)": {"bonds_to_the_centre": [{"ligand": "OH", "count": 1, "distances_Å": {"Te–O": 1.952}, "bond_order": 0.99, "relaxed_force_constant_N_per_m": 350, "ligand's_intrinsic_charge_e": -0.37}], "centre's_charge_e": {"intrinsic": 0.37, "Bader": 0.52}, "centre's_intrinsic_spin_population": 0.89, "dipole_moment_D": 1.3, "highest_filled_level_eV": -6.22, "orbital_gap_eV": 2.49, "zero_point_energy_kJ_per_mol": 33.0, "entropy_at_298_K_J_per_mol_K": 260, "strongest_harmonic_infrared_bands_[cm⁻¹,km/mol]": [[642, 64], [1007, 57], [3871, 124]], "atoms_Å": "Te 0.000 0.000 0.000; O -0.576 0.430 -1.815; H 0.051 1.050 -2.196"}}, {"species": "Te", "name": "tellurium atom", "formula": "Te", "spin": "triplet", "⟨S²⟩_in_ωB97M-V": 2.003, "spins_tried": ["singlet", "triplet"], "electronic_energies_of_other_low_spins_over_this_one_kJ_per_mol": {"broken-symmetry singlet (a mixture of spins, with ⟨S²⟩ = 1.01 in ωB97M-V)": {"ωB97M-V": 29.7, "PBE0-D3(BJ)": 32.4, "r²SCAN-D4": 31.2, "ωB97M(2)": 35.5}}, "in_PBE0-D3(BJ)": {"centre's_intrinsic_spin_population": 2.0, "dipole_moment_D": 0.0, "highest_filled_level_eV": -6.29, "orbital_gap_eV": 2.26, "zero_point_energy_kJ_per_mol": 0.0, "entropy_at_298_K_J_per_mol_K": 183, "atoms_Å": "Te 0.000 0.000 0.000"}}, {"species": "OH", "name": "hydroxyl radical", "formula": "HO", "smiles": "[OH]", "spin": "doublet", "⟨S²⟩_in_ωB97M-V": 0.753}], "run_times": ["search over shapes, conformers and spins, with the learned potential OrbMol-v2, 2 runs (2 to 3 atoms): 13 to 14 s each on 4 vCPUs (AMD EPYC, Intel Xeon).", "PBE0-D3(BJ) relaxations and vibrations, in the DFT code, 3 runs (1 to 3 atoms): 5 to 104 s each on 4 vCPUs (AMD EPYC).", "single points in four functionals, with PBE0's charges and bond orders, in the DFT code, 4 runs (1 to 3 atoms): 8 to 43 s each on 4 vCPUs (AMD EPYC).", "PBE0 single points without and with spin–orbit coupling, in the DFT code, 3 runs (1 to 3 atoms): 4 to 17 s each on 4 vCPUs (AMD EPYC).", "CCSD(T) in a triple-zeta basis, and MP2 in a quadruple-zeta one, in the DFT code, 3 runs (1 to 3 atoms): 3 to 27 s each on 4 vCPUs (AMD EPYC).", "PBE0-D3(BJ) single points of the two unrelaxed fragments, in the DFT code (1 atoms): 6 s on 4 vCPUs (AMD EPYC)."]}